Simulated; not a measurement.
{"series": "added Cl, on bare Si(111), with adatoms and rest atoms (2×2)", "what_changes": "the coverage", "about": "These values are gathered from the members' own records, and the series may have further members that aren't given here. A pair of members is compared in the methods that have both. The methods disagree on it if two put it in opposite orders, each by more than any stated margin, and it's otherwise too close to tell if one is within that margin. Signs are counted likewise. A percentage is null where the mean size is within the margin. Agreement between methods doesn't show that they're right.", "quantities": [{"quantity": "the mean energy of 1/2 Cl₂(g) → Cl(surface), in eV", "methods_and_checks": ["r²SCAN+rVV10, on the lowest structures that a search on learned potentials and DFT's relaxations found. A mean or a change counts from the starting surface. RPBE, rev-vdW-DF2 and HSE06 are single points on the r²SCAN+rVV10 structures and lattice, and of those only rev-vdW-DF2 has dispersion. The cell keeps the untreated lattice, so a modified layer can be strained. Energies have no zero-point, thermal or spin–orbit terms, and none is a barrier. Against measurements, r²SCAN+rVV10 overbound atoms on metals by a mean 12% of their bonds (28% for halogens), where RPBE erred by 5%, and its shifts of levels were off by 38%. Both missed our marks. No binding energy was checked on a semiconductor."], "members": [{"member": "1.3 per nm², or 1/6 for each (1×1) cell of the unreconstructed face", "note": "Back bonds broken in the cell: 6. Added atoms that lie beneath a neighbour: 0. Atoms other than H, N, O, S and halogens that lie over 1.2 Å from the starting places that they best match: 2 Si (up to 3.8 Å). New bonds among the surface's own atoms: 6 Si–Si.", "r²SCAN+rVV10": -2.92, "RPBE": -2.43, "rev-vdW-DF2": -2.65, "HSE06": -2.78}, {"member": "2.6 per nm², or 1/3 for each (1×1) cell of the unreconstructed face", "note": "Back bonds broken in the cell: 6. Added atoms that lie beneath a neighbour: 0. Atoms other than H, N, O, S and halogens that lie over 1.2 Å from the starting places that they best match: 2 Si (up to 3.8 Å). New bonds among the surface's own atoms: 5 Si–Si.", "r²SCAN+rVV10": -2.9, "RPBE": -2.44, "rev-vdW-DF2": -2.64, "HSE06": -2.78}, {"member": "3.9 per nm², or 1/2 for each (1×1) cell of the unreconstructed face", "note": "Back bonds broken in the cell: 6. Added atoms that lie beneath a neighbour: 0. Atoms other than H, N, O, S and halogens that lie over 1.2 Å from the starting places that they best match: 2 Si (up to 3.8 Å). New bonds among the surface's own atoms: 4 Si–Si.", "r²SCAN+rVV10": -2.85, "RPBE": -2.44, "rev-vdW-DF2": -2.62, "HSE06": -2.76}, {"member": "5.2 per nm², or 2/3 for each (1×1) cell of the unreconstructed face", "note": "Back bonds broken in the cell: 7. Added atoms that lie beneath a neighbour: 0. Atoms other than H, N, O, S and halogens that lie over 1.2 Å from the starting places that they best match: 2 Si (up to 6.1 Å). New bonds among the surface's own atoms: 4 Si–Si.", "r²SCAN+rVV10": -2.75, "RPBE": -2.26, "rev-vdW-DF2": -2.54, "HSE06": -2.59}, {"member": "7.8 per nm², or 1 for each (1×1) cell of the unreconstructed face", "note": "Back bonds broken in the cell: 10. Added atoms that lie beneath a neighbour: 0. Atoms other than H, N, O, S and halogens that lie over 1.2 Å from the starting places that they best match: 3 Si (up to 5.4 Å). New bonds among the surface's own atoms: 4 Si–Si.", "r²SCAN+rVV10": -2.72, "RPBE": -2.2, "rev-vdW-DF2": -2.5, "HSE06": -2.54}, {"member": "10.4 per nm², or 4/3 for each (1×1) cell of the unreconstructed face", "note": "Back bonds broken in the cell: 10. Added atoms that lie beneath a neighbour: 0. Atoms other than H, N, O, S and halogens that lie over 1.2 Å from the starting places that they best match: 3 Si (up to 5.6 Å; 1 lifted by over 1.5 Å, and at most 3.3). New bonds among the surface's own atoms: 2 Si–Si.", "r²SCAN+rVV10": -2.51, "RPBE": -2.0, "rev-vdW-DF2": -2.31, "HSE06": -2.32}, {"member": "11.7 per nm², or 3/2 for each (1×1) cell of the unreconstructed face", "note": "Back bonds broken in the cell: 11. Added atoms that lie beneath a neighbour: 0. Atoms other than H, N, O, S and halogens that lie over 1.2 Å from the starting places that they best match: 3 Si (up to 5.8 Å; 3 lifted by over 1.5 Å, and at most 3.4). New bonds among the surface's own atoms: 2 Si–Si.", "r²SCAN+rVV10": -2.39, "RPBE": -1.89, "rev-vdW-DF2": -2.19, "HSE06": -2.19}, {"member": "15.6 per nm², or 2 for each (1×1) cell of the unreconstructed face", "note": "Back bonds broken in the cell: 19. Added atoms that lie beneath a neighbour: 0. Atoms other than H, N, O, S and halogens that lie over 1.2 Å from the starting places that they best match: 7 Si (up to 5.8 Å; 4 lifted by over 1.5 Å, and at most 4.2). New bonds among the surface's own atoms: 7 Si–Si.", "r²SCAN+rVV10": -2.05, "RPBE": -1.59, "rev-vdW-DF2": -1.89, "HSE06": -1.85}], "agreement": {"margin": 0.03, "all methods": {"on_each_member's_sign": {"agree": 8, "disagree": 0}, "on_each_pair's_order": {"agree": 24, "disagree": 0, "too_close_to_tell": 4}}, "RPBE against r²SCAN+rVV10": {"on_each_member's_sign": {"agree": 8, "disagree": 0}, "on_each_pair's_order": {"agree": 24, "disagree": 0, "too_close_to_tell": 4}, "mean_difference": 0.48, "mean_absolute_difference_as_percent_of_the_mean_size": 18.2, "mean_absolute_difference_in_changes_between_members_as_percent_of_their_mean_size": 11.8}, "rev-vdW-DF2 against r²SCAN+rVV10": {"on_each_member's_sign": {"agree": 8, "disagree": 0}, "on_each_pair's_order": {"agree": 24, "disagree": 0, "too_close_to_tell": 4}, "mean_difference": 0.219, "mean_absolute_difference_as_percent_of_the_mean_size": 8.3, "mean_absolute_difference_in_changes_between_members_as_percent_of_their_mean_size": 12.1}, "HSE06 against r²SCAN+rVV10": {"on_each_member's_sign": {"agree": 8, "disagree": 0}, "on_each_pair's_order": {"agree": 24, "disagree": 0, "too_close_to_tell": 4}, "mean_difference": 0.16, "mean_absolute_difference_as_percent_of_the_mean_size": 6.1, "mean_absolute_difference_in_changes_between_members_as_percent_of_their_mean_size": 13.8}}}, {"quantity": "the rise of the vacuum level over the slab's inside, in eV", "methods_and_checks": ["r²SCAN+rVV10, on the lowest structures that a search on learned potentials and DFT's relaxations found. A mean or a change counts from the starting surface. RPBE, rev-vdW-DF2 and HSE06 are single points on the r²SCAN+rVV10 structures and lattice, and of those only rev-vdW-DF2 has dispersion. The cell keeps the untreated lattice, so a modified layer can be strained. Energies have no zero-point, thermal or spin–orbit terms, and none is a barrier. Against measurements, r²SCAN+rVV10 overbound atoms on metals by a mean 12% of their bonds (28% for halogens), where RPBE erred by 5%, and its shifts of levels were off by 38%. Both missed our marks. No binding energy was checked on a semiconductor. A rebuilt layer's shift of levels depends on the structure that its search ended in, which all the methods share. In 76 such layers a second search moved it by a mean 22% (0.24 eV) in r²SCAN+rVV10, and by up to 2 eV, with a change of sign. It moved 78 plain overlayers' shifts by a mean 4%, and seven of those by 0.05 to 0.5 eV."], "members": [{"member": "1.3 per nm², or 1/6 for each (1×1) cell of the unreconstructed face", "r²SCAN+rVV10": 0.16, "RPBE": 0.18, "rev-vdW-DF2": 0.18, "HSE06": 0.21}, {"member": "2.6 per nm², or 1/3 for each (1×1) cell of the unreconstructed face", "r²SCAN+rVV10": 0.31, "RPBE": 0.34, "rev-vdW-DF2": 0.34, "HSE06": 0.39}, {"member": "3.9 per nm², or 1/2 for each (1×1) cell of the unreconstructed face", "r²SCAN+rVV10": 0.46, "RPBE": 0.49, "rev-vdW-DF2": 0.5, "HSE06": 0.58}, {"member": "5.2 per nm², or 2/3 for each (1×1) cell of the unreconstructed face", "r²SCAN+rVV10": 0.65, "RPBE": 0.65, "rev-vdW-DF2": 0.66, "HSE06": 0.78}, {"member": "7.8 per nm², or 1 for each (1×1) cell of the unreconstructed face", "r²SCAN+rVV10": 0.82, "RPBE": 0.81, "rev-vdW-DF2": 0.84, "HSE06": 0.98}, {"member": "10.4 per nm², or 4/3 for each (1×1) cell of the unreconstructed face", "r²SCAN+rVV10": 0.97, "RPBE": 0.95, "rev-vdW-DF2": 0.98, "HSE06": 1.14}, {"member": "11.7 per nm², or 3/2 for each (1×1) cell of the unreconstructed face", "r²SCAN+rVV10": 1.09, "RPBE": 1.07, "rev-vdW-DF2": 1.1, "HSE06": 1.26}, {"member": "15.6 per nm², or 2 for each (1×1) cell of the unreconstructed face", "r²SCAN+rVV10": 1.01, "RPBE": 0.99, "rev-vdW-DF2": 1.02, "HSE06": 1.18}], "agreement": {"margin": 0.03, "all methods": {"on_each_member's_sign": {"agree": 8, "disagree": 0}, "on_each_pair's_order": {"agree": 28, "disagree": 0}}, "RPBE against r²SCAN+rVV10": {"on_each_member's_sign": {"agree": 8, "disagree": 0}, "on_each_pair's_order": {"agree": 28, "disagree": 0}, "mean_difference": 0.00125, "mean_absolute_difference_as_percent_of_the_mean_size": 2.7, "mean_absolute_difference_in_changes_between_members_as_percent_of_their_mean_size": 6.2}, "rev-vdW-DF2 against r²SCAN+rVV10": {"on_each_member's_sign": {"agree": 8, "disagree": 0}, "on_each_pair's_order": {"agree": 28, "disagree": 0}, "mean_difference": 0.0188, "mean_absolute_difference_as_percent_of_the_mean_size": 2.7, "mean_absolute_difference_in_changes_between_members_as_percent_of_their_mean_size": 3.0}, "HSE06 against r²SCAN+rVV10": {"on_each_member's_sign": {"agree": 8, "disagree": 0}, "on_each_pair's_order": {"agree": 28, "disagree": 0}, "mean_difference": 0.131, "mean_absolute_difference_as_percent_of_the_mean_size": 19.2, "mean_absolute_difference_in_changes_between_members_as_percent_of_their_mean_size": 12.6}}}, {"quantity": "the energy to take off SiCl(g), in eV", "methods_and_checks": ["r²SCAN+rVV10. Each value is one local removal from the lowest structure that a search found, with ligands from within 5 Å. What stays behind was only relaxed, so a value is an upper bound, and can jump by several eV between members with the atom that was within reach and how well its hole heals. All the methods share those structures, so their agreement doesn't make such a jump a trend in etching. None has been checked against a measurement. RPBE, rev-vdW-DF2 and HSE06 are single points on the r²SCAN+rVV10 structures and lattice, and of those only rev-vdW-DF2 has dispersion. The cell keeps the untreated lattice, so a modified layer can be strained. Energies have no zero-point, thermal or spin–orbit terms, and none is a barrier."], "members": [{"member": "1.3 per nm², or 1/6 for each (1×1) cell of the unreconstructed face", "note": "Bonds cut: 4 Si–Si and 1 Si–Cl. It had none of its 1 ligand, and took 1 from other atoms.", "r²SCAN+rVV10": 4.84, "RPBE": 4.4, "rev-vdW-DF2": 5.0, "HSE06": 4.57}, {"member": "2.6 per nm², or 1/3 for each (1×1) cell of the unreconstructed face", "note": "Bonds cut: 3 Si–Si. It had 1 of its 1 ligand already.", "r²SCAN+rVV10": 4.66, "RPBE": 4.2, "rev-vdW-DF2": 4.58, "HSE06": 4.53}, {"member": "3.9 per nm², or 1/2 for each (1×1) cell of the unreconstructed face", "note": "Bonds cut: 3 Si–Si. It had 1 of its 1 ligand already.", "r²SCAN+rVV10": 4.67, "RPBE": 4.24, "rev-vdW-DF2": 4.63, "HSE06": 4.54}, {"member": "5.2 per nm², or 2/3 for each (1×1) cell of the unreconstructed face", "note": "Bonds cut: 3 Si–Si and 1 Si–Cl. It had none of its 1 ligand, and took 1 from other atoms.", "r²SCAN+rVV10": 3.97, "RPBE": 3.17, "rev-vdW-DF2": 3.7, "HSE06": 3.74}, {"member": "7.8 per nm², or 1 for each (1×1) cell of the unreconstructed face", "note": "Bonds cut: 3 Si–Si. It had 1 of its 1 ligand already.", "r²SCAN+rVV10": 4.41, "RPBE": 3.52, "rev-vdW-DF2": 4.1, "HSE06": 4.07}], "agreement": {"margin": 0.03, "all methods": {"on_each_member's_sign": {"agree": 5, "disagree": 0}, "on_each_pair's_order": {"agree": 8, "disagree": 0, "too_close_to_tell": 2}}, "RPBE against r²SCAN+rVV10": {"on_each_member's_sign": {"agree": 5, "disagree": 0}, "on_each_pair's_order": {"agree": 9, "disagree": 0, "too_close_to_tell": 1}, "mean_difference": -0.604, "mean_absolute_difference_as_percent_of_the_mean_size": 13.4, "mean_absolute_difference_in_changes_between_members_as_percent_of_their_mean_size": 64.0}, "rev-vdW-DF2 against r²SCAN+rVV10": {"on_each_member's_sign": {"agree": 5, "disagree": 0}, "on_each_pair's_order": {"agree": 9, "disagree": 0, "too_close_to_tell": 1}, "mean_difference": -0.108, "mean_absolute_difference_as_percent_of_the_mean_size": 3.8, "mean_absolute_difference_in_changes_between_members_as_percent_of_their_mean_size": 58.5}, "HSE06 against r²SCAN+rVV10": {"on_each_member's_sign": {"agree": 5, "disagree": 0}, "on_each_pair's_order": {"agree": 8, "disagree": 0, "too_close_to_tell": 2}, "mean_difference": -0.22, "mean_absolute_difference_as_percent_of_the_mean_size": 4.9, "mean_absolute_difference_in_changes_between_members_as_percent_of_their_mean_size": 28.0}}}, {"quantity": "the energy to take off SiCl₂(g), in eV", "methods_and_checks": ["r²SCAN+rVV10. Each value is one local removal from the lowest structure that a search found, with ligands from within 5 Å. What stays behind was only relaxed, so a value is an upper bound, and can jump by several eV between members with the atom that was within reach and how well its hole heals. All the methods share those structures, so their agreement doesn't make such a jump a trend in etching. None has been checked against a measurement. RPBE, rev-vdW-DF2 and HSE06 are single points on the r²SCAN+rVV10 structures and lattice, and of those only rev-vdW-DF2 has dispersion. The cell keeps the untreated lattice, so a modified layer can be strained. Energies have no zero-point, thermal or spin–orbit terms, and none is a barrier."], "members": [{"member": "1.3 per nm², or 1/6 for each (1×1) cell of the unreconstructed face", "note": "Bonds cut: 4 Si–Si and 2 Si–Cl. It had none of its 2 ligands, and took 2 from other atoms.", "r²SCAN+rVV10": 4.57, "RPBE": 3.98, "rev-vdW-DF2": 4.72, "HSE06": 4.26}, {"member": "2.6 per nm², or 1/3 for each (1×1) cell of the unreconstructed face", "note": "Bonds cut: 3 Si–Si and 1 Si–Cl. It had 1 of its 2 ligands, and took 1 from other atoms.", "r²SCAN+rVV10": 4.43, "RPBE": 3.67, "rev-vdW-DF2": 4.18, "HSE06": 4.27}, {"member": "3.9 per nm², or 1/2 for each (1×1) cell of the unreconstructed face", "note": "Bonds cut: 3 Si–Si and 1 Si–Cl. It had 1 of its 2 ligands, and took 1 from other atoms.", "r²SCAN+rVV10": 4.39, "RPBE": 3.74, "rev-vdW-DF2": 4.33, "HSE06": 4.17}, {"member": "5.2 per nm², or 2/3 for each (1×1) cell of the unreconstructed face", "note": "Bonds cut: 3 Si–Si and 2 Si–Cl. It had none of its 2 ligands, and took 2 from other atoms.", "r²SCAN+rVV10": 3.6, "RPBE": 2.48, "rev-vdW-DF2": 3.17, "HSE06": 3.31}, {"member": "7.8 per nm², or 1 for each (1×1) cell of the unreconstructed face", "note": "Bonds cut: 3 Si–Si and 1 Si–Cl. It had 1 of its 2 ligands, and took 1 from other atoms.", "r²SCAN+rVV10": 3.74, "RPBE": 2.44, "rev-vdW-DF2": 3.1, "HSE06": 3.23}, {"member": "10.4 per nm², or 4/3 for each (1×1) cell of the unreconstructed face", "note": "Bonds cut: 1 Si–Si and 1 Si–Cl. It had 2 of its 2 ligands already.", "r²SCAN+rVV10": 1.82, "RPBE": 0.9, "rev-vdW-DF2": 1.5, "HSE06": 1.36}, {"member": "11.7 per nm², or 3/2 for each (1×1) cell of the unreconstructed face", "note": "Bonds cut: 1 Si–Si and 1 Si–Cl. It had 2 of its 2 ligands already.", "r²SCAN+rVV10": 1.11, "RPBE": 0.21, "rev-vdW-DF2": 0.85, "HSE06": 0.63}, {"member": "15.6 per nm², or 2 for each (1×1) cell of the unreconstructed face", "note": "Bonds cut: 1 Si–Si and 1 Si–Cl. It had 2 of its 2 ligands already.", "r²SCAN+rVV10": 1.62, "RPBE": 0.63, "rev-vdW-DF2": 1.35, "HSE06": 1.1}], "agreement": {"margin": 0.03, "all methods": {"on_each_member's_sign": {"agree": 8, "disagree": 0}, "on_each_pair's_order": {"agree": 25, "disagree": 2, "too_close_to_tell": 1}}, "RPBE against r²SCAN+rVV10": {"on_each_member's_sign": {"agree": 8, "disagree": 0}, "on_each_pair's_order": {"agree": 26, "disagree": 2}, "mean_difference": -0.904, "mean_absolute_difference_as_percent_of_the_mean_size": 28.6, "mean_absolute_difference_in_changes_between_members_as_percent_of_their_mean_size": 17.4}, "rev-vdW-DF2 against r²SCAN+rVV10": {"on_each_member's_sign": {"agree": 8, "disagree": 0}, "on_each_pair's_order": {"agree": 26, "disagree": 2}, "mean_difference": -0.26, "mean_absolute_difference_as_percent_of_the_mean_size": 9.4, "mean_absolute_difference_in_changes_between_members_as_percent_of_their_mean_size": 16.5}, "HSE06 against r²SCAN+rVV10": {"on_each_member's_sign": {"agree": 8, "disagree": 0}, "on_each_pair's_order": {"agree": 26, "disagree": 1, "too_close_to_tell": 1}, "mean_difference": -0.369, "mean_absolute_difference_as_percent_of_the_mean_size": 11.7, "mean_absolute_difference_in_changes_between_members_as_percent_of_their_mean_size": 10.2}}}, {"quantity": "the energy to take off SiCl₄(g), in eV", "methods_and_checks": ["r²SCAN+rVV10. Each value is one local removal from the lowest structure that a search found, with ligands from within 5 Å. What stays behind was only relaxed, so a value is an upper bound, and can jump by several eV between members with the atom that was within reach and how well its hole heals. All the methods share those structures, so their agreement doesn't make such a jump a trend in etching. None has been checked against a measurement. RPBE, rev-vdW-DF2 and HSE06 are single points on the r²SCAN+rVV10 structures and lattice, and of those only rev-vdW-DF2 has dispersion. The cell keeps the untreated lattice, so a modified layer can be strained. Energies have no zero-point, thermal or spin–orbit terms, and none is a barrier."], "members": [{"member": "5.2 per nm², or 2/3 for each (1×1) cell of the unreconstructed face", "note": "Bonds cut: 4 Si–Si and 4 Si–Cl. It had none of its 4 ligands, and took 4 from other atoms. With the rest in its lowest known form it would be 3.94 eV in r²SCAN+rVV10.", "r²SCAN+rVV10": 5.2, "RPBE": 4.05, "rev-vdW-DF2": 5.33, "HSE06": 4.8}, {"member": "7.8 per nm², or 1 for each (1×1) cell of the unreconstructed face", "note": "Bonds cut: 3 Si–Si and 3 Si–Cl. It had 1 of its 4 ligands, and took 3 from other atoms.", "r²SCAN+rVV10": 3.66, "RPBE": 2.19, "rev-vdW-DF2": 3.29, "HSE06": 3.11}, {"member": "10.4 per nm², or 4/3 for each (1×1) cell of the unreconstructed face", "note": "Bonds cut: 1 Si–Si and 3 Si–Cl. It had 3 of its 4 ligands, but by the net change it left 1 of those behind, and took 2 from other atoms.", "r²SCAN+rVV10": 1.4, "RPBE": -0.6, "rev-vdW-DF2": 1.27, "HSE06": 0.47}, {"member": "11.7 per nm², or 3/2 for each (1×1) cell of the unreconstructed face", "note": "Bonds cut: 1 Si–Si and 3 Si–Cl. It had 3 of its 4 ligands, but by the net change it left 1 of those behind, and took 2 from other atoms. With the rest in its lowest known form it would be -0.74 eV in r²SCAN+rVV10.", "r²SCAN+rVV10": 0.63, "RPBE": -0.66, "rev-vdW-DF2": 0.57, "HSE06": -0.07}, {"member": "15.6 per nm², or 2 for each (1×1) cell of the unreconstructed face", "note": "Bonds cut: 1 Si–Cl and 1 Si–Si. It had 3 of its 4 ligands, and took 1 from other atoms.", "r²SCAN+rVV10": 1.27, "RPBE": -0.17, "rev-vdW-DF2": 1.39, "HSE06": 0.51}], "agreement": {"margin": 0.03, "all methods": {"on_each_member's_sign": {"agree": 2, "disagree": 3}, "on_each_pair's_order": {"agree": 9, "disagree": 1}}, "RPBE against r²SCAN+rVV10": {"on_each_member's_sign": {"agree": 2, "disagree": 3}, "on_each_pair's_order": {"agree": 9, "disagree": 1}, "mean_difference": -1.47, "mean_absolute_difference_as_percent_of_the_mean_size": 60.4, "mean_absolute_difference_in_changes_between_members_as_percent_of_their_mean_size": 16.3}, "rev-vdW-DF2 against r²SCAN+rVV10": {"on_each_member's_sign": {"agree": 5, "disagree": 0}, "on_each_pair's_order": {"agree": 9, "disagree": 1}, "mean_difference": -0.062, "mean_absolute_difference_as_percent_of_the_mean_size": 6.7, "mean_absolute_difference_in_changes_between_members_as_percent_of_their_mean_size": 10.8}, "HSE06 against r²SCAN+rVV10": {"on_each_member's_sign": {"agree": 4, "disagree": 1}, "on_each_pair's_order": {"agree": 9, "disagree": 1}, "mean_difference": -0.668, "mean_absolute_difference_as_percent_of_the_mean_size": 27.5, "mean_absolute_difference_in_changes_between_members_as_percent_of_their_mean_size": 11.0}}}, {"quantity": "the energy to take off SiCl₃(g), in eV", "methods_and_checks": ["r²SCAN+rVV10. Each value is one local removal from the lowest structure that a search found, with ligands from within 5 Å. What stays behind was only relaxed, so a value is an upper bound, and can jump by several eV between members with the atom that was within reach and how well its hole heals. All the methods share those structures, so their agreement doesn't make such a jump a trend in etching. None has been checked against a measurement. RPBE, rev-vdW-DF2 and HSE06 are single points on the r²SCAN+rVV10 structures and lattice, and of those only rev-vdW-DF2 has dispersion. The cell keeps the untreated lattice, so a modified layer can be strained. Energies have no zero-point, thermal or spin–orbit terms, and none is a barrier."], "members": [{"member": "10.4 per nm², or 4/3 for each (1×1) cell of the unreconstructed face", "note": "Bonds cut: 1 Si–Si. It had 3 of its 3 ligands already.", "r²SCAN+rVV10": 2.52, "RPBE": 1.48, "rev-vdW-DF2": 2.49, "HSE06": 2.09}, {"member": "11.7 per nm², or 3/2 for each (1×1) cell of the unreconstructed face", "note": "Bonds cut: 1 Si–Si. It had 3 of its 3 ligands already.", "r²SCAN+rVV10": 1.63, "RPBE": 0.55, "rev-vdW-DF2": 1.67, "HSE06": 1.14}, {"member": "15.6 per nm², or 2 for each (1×1) cell of the unreconstructed face", "note": "Bonds cut: 1 Si–Si. It had 3 of its 3 ligands already.", "r²SCAN+rVV10": 2.07, "RPBE": 0.93, "rev-vdW-DF2": 2.11, "HSE06": 1.52}], "agreement": {"margin": 0.03, "all methods": {"on_each_member's_sign": {"agree": 3, "disagree": 0}, "on_each_pair's_order": {"agree": 3, "disagree": 0}}, "RPBE against r²SCAN+rVV10": {"on_each_member's_sign": {"agree": 3, "disagree": 0}, "on_each_pair's_order": {"agree": 3, "disagree": 0}, "mean_difference": -1.09, "mean_absolute_difference_as_percent_of_the_mean_size": 52.4, "mean_absolute_difference_in_changes_between_members_as_percent_of_their_mean_size": 11.2}, "rev-vdW-DF2 against r²SCAN+rVV10": {"on_each_member's_sign": {"agree": 3, "disagree": 0}, "on_each_pair's_order": {"agree": 3, "disagree": 0}, "mean_difference": 0.0167, "mean_absolute_difference_as_percent_of_the_mean_size": 1.8, "mean_absolute_difference_in_changes_between_members_as_percent_of_their_mean_size": 7.9}, "HSE06 against r²SCAN+rVV10": {"on_each_member's_sign": {"agree": 3, "disagree": 0}, "on_each_pair's_order": {"agree": 3, "disagree": 0}, "mean_difference": -0.49, "mean_absolute_difference_as_percent_of_the_mean_size": 23.6, "mean_absolute_difference_in_changes_between_members_as_percent_of_their_mean_size": 13.5}}}]}